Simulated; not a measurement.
{"formula": "Ba2Au3Sn5", "space_group": "C2/c", "property": "electric field gradients and quadrupole couplings", "method": {"name": "r²SCAN", "program": "dft", "known_error": "These runs use's own PAW data, which differ from the ground state's."}, "notes": ["The gradients are for atoms at rest. Vzz is the tensor's principal value of largest size. A coupling is the size of eQVzz/h, for the isotope's tabulated quadrupole moment Q (Stone, IAEA, INDC(NDS)-0833, 2021). A site's number counts its element's sites in the structure's order.", "Spin–orbit coupling is left out, which can move the gradients at and beside Au and Sn. In our tests it moved some heavy elements' by next to nothing, and Bi's in Bi₂Se₃ by over half."], "caution": "Some of these results are doubtful; see the notes after them.", "structure": {"cell": {"a": 13.248, "b": 13.773, "c": 6.978, "beta": 120.71}, "sites": [["Ba", "8f", 0.2493, 0.1263, 0.2566], ["Au", "4e", 0, 0.0169, 0.25], ["Au", "8f", 0.1271, 0.3748, 0.1374], ["Sn", "4e", 0, 0.2453, 0.25], ["Sn", "4e", 0, 0.5033, 0.25], ["Sn", "4e", 0, 0.7384, 0.25], ["Sn", "8f", 0.1336, 0.1134, 0.6563]], "relaxed_in": "r²SCAN", "starting_structure": "a calculated one from the Alexandria database"}, "values": {"sites": {"Ba": {"Vzz_1e21_V_per_m2": 3.27, "asymmetry": 0.36, "isotope": "137Ba", "quadrupole_coupling_size_MHz": 18.7, "highest_NQR_line_MHz": 9.53}, "Au1": {"Vzz_1e21_V_per_m2": -8.56, "asymmetry": 0.32, "Vzz_axis": "at 60° to its shortest bond (to Sn)", "isotope": "197Au", "quadrupole_coupling_size_MHz": 113, "highest_NQR_line_MHz": 57.6}, "Au2": {"Vzz_1e21_V_per_m2": -4.34, "asymmetry": 0.57, "Vzz_axis": "towards a neighbouring Sn", "isotope": "197Au", "quadrupole_coupling_size_MHz": 57.4, "highest_NQR_line_MHz": 30.2}, "Sn1": {"Vzz_1e21_V_per_m2": -17.6, "asymmetry": 0.03}, "Sn2": {"Vzz_1e21_V_per_m2": -14.7, "asymmetry": 0.02}, "Sn3": {"Vzz_1e21_V_per_m2": -11.5, "asymmetry": 0.14}, "Sn4": {"Vzz_1e21_V_per_m2": -7.18, "asymmetry": 0.38}}}, "ground_state": {"method": "r²SCAN", "program": "dft", "energy_above_hull_meV_per_atom": 0, "magnetic_order": "none"}, "notes_on_the_results": {"notes": ["At Au1, a coarser mesh of k-points changes the gradient by 6%.", "At Au2, a coarser mesh of k-points changes the gradient by 15%.", "By Löwdin's projections in the DFT code, Au1's d orbitals hold 9.66 electrons, and dxy + dx²−y² − (dxz + dyz)/2 − dz² is 0.00, with z along the axis of Vzz; Au2's d orbitals hold 9.62 electrons, and dxy + dx²−y² − (dxz + dyz)/2 − dz² is −0.01, with z along the axis of Vzz. These counts move charge from anions to cations, so they compare only between sites with like neighbours, and to about 0.03 electron. A positive imbalance makes Vzz more positive, but uneven p orbitals, which aren't counted, often outweigh it.", "The gradient at Au1 and Au2 is less sure than the known error says. Those of linear gold(I) were 11 to 38% too small, and those of square-planar gold(III) up to 1.9 mm/s off, most of all where the measured one is near zero.", "At Ba, Sn1, Sn2, Sn3 and Sn4, a coarser mesh of k-points may change the gradient by up to a quarter, or by 0.04 × 10²¹ V/m² where it is small."]}, "run_times": {"this_property": ["r²SCAN single point with electric field gradients (20 atoms, 360 k-points): 95 s on 16 vCPUs (Intel Xeon).", "r²SCAN single point with electric field gradients on a coarser k-mesh as a check (20 atoms, 168 k-points): 1.9 min on 4 vCPUs (Intel Xeon).", "r²SCAN single point (20 atoms, 168 k-points): 37 s on 16 vCPUs (AMD EPYC).", "Together these used 43 vCPU-minutes."]}}